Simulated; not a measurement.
{"formula": "AgPdRhF6", "space_group": "P4_2nm", "property": "infrared spectrum", "method": {"name": "r²SCAN, from the harmonic vibrations at Γ and the Born charges, with those charges from Berry phases, and with the electronic permittivity in HSE06", "program": "dft", "known_error": "In our tests of r²SCAN on 200 measured infrared and Raman lines of 41 crystals, half of the frequencies were within 1.6% and nine in ten within 7%, soft ones worst, but no intensity was compared with a measurement; none of those tests was on a magnet."}, "notes": ["In our tests HSE06's electronic permittivity was 5% below the measured one in MnO, and 7 to 25% below PBEsol+U's in four oxides.", "By symmetry, the optical modes are 3B1 + 9B2, seen in Raman spectra alone; 8A1 + 14E, seen in both Raman and infrared spectra; and 3A2, seen in neither.", "Only a few kinds of bond are examined in naming a mode's motion, so it may also stretch others.", "The magnetic order has less symmetry than the atoms, and the modes are averaged over its domains, so any splitting that it causes is left out.", "The lines are at their harmonic, transverse frequencies, and a negative one is imaginary. Stability away from Γ wasn't calculated. Intensities are areas, averaged over directions and for a mole of the formula as it's written. A relative one has the largest as 100, and is null where symmetry forbids the line. Brackets give the direction of the field that is absorbed. Only the main shares of the kinetic energy are given.", "The remaining notes are on the crystal's structure and ground state.", "r²SCAN can choose the wrong magnetic order, or give one to a crystal that really has none."], "caution": "The crystal's structure or ground state is in some doubt; see the notes after the results.", "values": {"infrared_active_lines": 22, "strongest_line_cm-1": null, "as_calculated_for_the_unstable_structure": {"strongest_line_cm-1": 453, "its_intensity_km_per_mol": 593, "total_intensity_km_per_mol": 2250, "highest_polar_longitudinal_frequency_cm-1": 537, "lines": [{"frequency_cm-1": -40, "symmetry": "B1", "relative_intensity": null, "raman_active": true, "kinetic_energy": "F 100%"}, {"frequency_cm-1": 40, "symmetry": "E (⊥ c)", "relative_intensity": 0, "raman_active": true, "kinetic_energy": "Ag 73%, F 15%"}, {"frequency_cm-1": 54, "symmetry": "A2", "relative_intensity": null, "raman_active": false, "kinetic_energy": "F 100%"}, {"frequency_cm-1": 61, "symmetry": "E (⊥ c)", "relative_intensity": 0, "raman_active": true, "kinetic_energy": "F 35%, Pd 34%, Rh 29%"}, {"frequency_cm-1": 102, "symmetry": "E (⊥ c)", "relative_intensity": 3, "raman_active": true, "kinetic_energy": "F 40%, Ag 40%"}, {"frequency_cm-1": 105, "symmetry": "B2", "relative_intensity": null, "raman_active": true, "kinetic_energy": "Ag 60%, Pd 21%"}, {"frequency_cm-1": 124, "symmetry": "E (⊥ c)", "relative_intensity": 6, "raman_active": true, "kinetic_energy": "F 76%, Ag 18%"}, {"frequency_cm-1": 143, "symmetry": "A1 (∥ c)", "relative_intensity": 5, "raman_active": true, "kinetic_energy": "Ag 68%, Pd 18%"}, {"frequency_cm-1": 143, "symmetry": "E (⊥ c)", "relative_intensity": 6, "raman_active": true, "kinetic_energy": "Pd 51%, F 24%, Ag 20%"}, {"frequency_cm-1": 150, "symmetry": "B2", "relative_intensity": null, "raman_active": true, "kinetic_energy": "Pd 39%, Ag 33%"}, {"frequency_cm-1": 159, "symmetry": "B2", "relative_intensity": null, "raman_active": true, "kinetic_energy": "Rh 41%, F 33%, Pd 26%"}, {"frequency_cm-1": 167, "symmetry": "E (⊥ c)", "relative_intensity": 12, "raman_active": true, "kinetic_energy": "F 47%, Pd 40%"}, {"frequency_cm-1": 170, "symmetry": "A2", "relative_intensity": null, "raman_active": false, "kinetic_energy": "F 100%"}, {"frequency_cm-1": 177, "symmetry": "B1", "relative_intensity": null, "raman_active": true, "kinetic_energy": "F 100%"}, {"frequency_cm-1": 185, "symmetry": "A2", "relative_intensity": null, "raman_active": false, "kinetic_energy": "F 100%"}, {"frequency_cm-1": 188, "symmetry": "B1", "relative_intensity": null, "raman_active": true, "kinetic_energy": "F 100%"}, {"frequency_cm-1": 188, "symmetry": "A1 (∥ c)", "relative_intensity": 25, "raman_active": true, "kinetic_energy": "Pd 51%, Rh 29%, F 18%"}, {"frequency_cm-1": 210, "symmetry": "E (⊥ c)", "relative_intensity": 0, "raman_active": true, "kinetic_energy": "F 57%, Rh 33%"}, {"frequency_cm-1": 238, "symmetry": "E (⊥ c)", "relative_intensity": 0, "raman_active": true, "kinetic_energy": "F 67%, Rh 29%"}, {"frequency_cm-1": 253, "symmetry": "E (⊥ c)", "relative_intensity": 8, "raman_active": true, "kinetic_energy": "F 94%"}, {"frequency_cm-1": 272, "symmetry": "E (⊥ c)", "relative_intensity": 1, "raman_active": true, "kinetic_energy": "F 86%"}, {"frequency_cm-1": 303, "symmetry": "E (⊥ c)", "relative_intensity": 0, "raman_active": true, "kinetic_energy": "F 89%"}, {"frequency_cm-1": 315, "symmetry": "A1 (∥ c)", "relative_intensity": 1, "raman_active": true, "kinetic_energy": "F 96%"}, {"frequency_cm-1": 318, "symmetry": "A1 (∥ c)", "relative_intensity": 3, "raman_active": true, "kinetic_energy": "F 96%"}, {"frequency_cm-1": 324, "symmetry": "B2", "relative_intensity": null, "raman_active": true, "kinetic_energy": "F 89%"}, {"frequency_cm-1": 341, "symmetry": "B2", "relative_intensity": null, "raman_active": true, "kinetic_energy": "F 93%"}, {"frequency_cm-1": 368, "symmetry": "B2", "relative_intensity": null, "raman_active": true, "kinetic_energy": "F 91%"}, {"frequency_cm-1": 373, "symmetry": "A1 (∥ c)", "relative_intensity": 33, "raman_active": true, "kinetic_energy": "F 84%"}, {"frequency_cm-1": 453, "symmetry": "E (⊥ c)", "relative_intensity": 100, "raman_active": true, "kinetic_energy": "F 91%", "motion": "stretches Rh–F"}, {"frequency_cm-1": 461, "symmetry": "A1 (∥ c)", "relative_intensity": 33, "raman_active": true, "kinetic_energy": "F 85%", "motion": "stretches Rh–F"}, {"frequency_cm-1": 463, "symmetry": "E (⊥ c)", "relative_intensity": 67, "raman_active": true, "kinetic_energy": "F 72%, Rh 28%", "motion": "stretches Rh–F"}, {"frequency_cm-1": 466, "symmetry": "B2", "relative_intensity": null, "raman_active": true, "kinetic_energy": "F 98%", "motion": "stretches Rh–F"}, {"frequency_cm-1": 471, "symmetry": "A1 (∥ c)", "relative_intensity": 35, "raman_active": true, "kinetic_energy": "F 90%", "motion": "stretches Rh–F"}, {"frequency_cm-1": 478, "symmetry": "E (⊥ c)", "relative_intensity": 35, "raman_active": true, "kinetic_energy": "F 80%, Rh 19%", "motion": "stretches Rh–F"}, {"frequency_cm-1": 487, "symmetry": "B2", "relative_intensity": null, "raman_active": true, "kinetic_energy": "F 99%", "motion": "stretches Rh–F"}, {"frequency_cm-1": 492, "symmetry": "A1 (∥ c)", "relative_intensity": 4, "raman_active": true, "kinetic_energy": "F 96%", "motion": "stretches Rh–F"}, {"frequency_cm-1": 504, "symmetry": "B2", "relative_intensity": null, "raman_active": true, "kinetic_energy": "F 72%, Rh 28%", "motion": "stretches Rh–F"}]}}, "structure": {"cell": {"a": 5.005, "c": 10.162}, "sites": [["Ag", "2a", 0, 0, 0], ["Pd", "2a", 0, 0, 0.3292], ["Rh", "2a", 0, 0, 0.6656], ["F", "4c", 0.1763, 0.1763, 0.5123], ["F", "4c", 0.1914, 0.1914, 0.8109], ["F", "4c", 0.2184, 0.2184, 0.1719]], "relaxed_in": "r²SCAN", "starting_structure": "a calculated one from the Alexandria database"}, "ground_state": {"method": "r²SCAN", "program": "dft", "energy_above_hull_meV_per_atom": 41, "magnetic_order": "antiferromagnetic"}, "notes_on_the_results": {"notes": ["No line or strength counts as a value, since the structure is unstable.", "The Born charges, as means over directions and each element's atoms, are 1.44 for Ag, 2.64 for Pd, 2.56 for Rh and −1.11 for F. A line's dipole needn't follow from the mean Born charges, since their principal values run from 1.14 to 1.85 for Ag, from 1.75 to 3.10 for Rh and from −2.47 to −0.36 for F.", "An imaginary frequency means that in r²SCAN the crystal would distort along that vibration. Moving the atoms along the vibration at 40i cm⁻¹ would lower the space group to Pnn2.", "The remaining notes are on the crystal's structure and ground state.", "Without a U, the gap in r²SCAN of a compound with moments on an open d shell can be several times too narrow."]}, "run_times": {"this_property": ["r²SCAN finite-difference Γ-point phonons with their ground state (36 atoms, 72 k-points, spin-polarised): 1.8 h on 16 vCPUs (Intel Xeon).", "r²SCAN single point with Berry-phase polarisation, 55 runs (36 atoms, 128 k-points, spin-polarised): 1.8 to 6.9 min each on 16 vCPUs, summing to 3.9 h.", "HSE06 single point (36 atoms, 24 k-points, spin-polarised): 3.5 min on 16 vCPUs (Intel Xeon).", "HSE06 DFPT permittivity and Born charges with their ground state (36 atoms, 24 k-points, further k-points of its own for the field's response, spin-polarised): 44 min on 32 vCPUs (Intel Xeon).", "Together these used 116 vCPU-hours."]}}